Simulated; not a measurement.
{"formula": "FeP3O9", "space_group": "Cc", "property": "a calculation that gave no result", "of": {"calculation": "magnetocrystalline anisotropy", "settings": {"functional": "r2SCAN", "self-consistent": false}}, "method": {"name": "magnetocrystalline anisotropy, for the crystal as relaxed in r²SCAN+U (U = 2.5 eV on Fe)", "program": "dft"}, "notes": ["The remaining notes are on the crystal's structure and ground state.", "In our tests on oxides, the gap in r²SCAN with a U missed measured ones by 0.5 eV on average, and was about as often too wide as too narrow.", "r²SCAN+U can choose the wrong magnetic order, or give one to a crystal that really has none."], "structure": {"cell": {"a": 13.205, "b": 19.171, "c": 9.456, "beta": 126.96}, "sites": [["Fe", "4a", 0, 0.0786, 0], ["Fe", "4a", 0.0022, 0.4108, 0.0027], ["Fe", "4a", 0.4811, 0.2564, 0.9662], ["P", "4a", 0.1295, 0.1949, 0.3043], ["P", "4a", 0.131, 0.1365, 0.8134], ["P", "4a", 0.1442, 0.4728, 0.8358], ["P", "4a", 0.2245, 0.3552, 0.708], ["P", "4a", 0.2522, 0.3136, 0.256], ["P", "4a", 0.266, 0.0206, 0.7769], ["P", "4a", 0.3479, 0.1379, 0.6556], ["P", "4a", 0.352, 0.1989, 0.1529], ["P", "4a", 0.3627, 0.469, 0.6765], ["O", "4a", 0.0184, 0.2132, 0.3006], ["O", "4a", 0.0314, 0.1084, 0.8261], ["O", "4a", 0.0477, 0.4644, 0.8683], ["O", "4a", 0.0883, 0.1688, 0.6427], ["O", "4a", 0.1004, 0.1622, 0.1405], ["O", "4a", 0.1265, 0.4691, 0.2187], ["O", "4a", 0.1294, 0.3073, 0.565], ["O", "4a", 0.1329, 0.3365, 0.0843], ["O", "4a", 0.1511, 0.0141, 0.1232], ["O", "4a", 0.1523, 0.401, 0.761], ["O", "4a", 0.2168, 0.1435, 0.4647], ["O", "4a", 0.2163, 0.1912, 0.9675], ["O", "4a", 0.2209, 0.26, 0.3548], ["O", "4a", 0.232, 0.0772, 0.8652], ["O", "4a", 0.2622, 0.4079, 0.6158], ["O", "4a", 0.2813, 0.4763, 0.021], ["O", "4a", 0.3329, 0.0625, 0.709], ["O", "4a", 0.3348, 0.2712, 0.2159], ["O", "4a", 0.3383, 0.3672, 0.3875], ["O", "4a", 0.3399, 0.3254, 0.8723], ["O", "4a", 0.3546, 0.1903, 0.7773], ["O", "4a", 0.3654, 0.0225, 0.4297], ["O", "4a", 0.3743, 0.1428, 0.2775], ["O", "4a", 0.3958, 0.5013, 0.3451], ["O", "4a", 0.4514, 0.21, 0.1268], ["O", "4a", 0.4544, 0.1377, 0.6417], ["O", "4a", 0.4718, 0.4462, 0.6792]], "relaxed_in": "r²SCAN+U (U = 2.5 eV on Fe)", "starting_structure": "a measured one from the Crystallography Open Database"}, "ground_state": {"method": "r²SCAN+U", "program": "dft", "energy_above_hull_meV_per_atom": 0, "magnetic_order": "antiferromagnetic"}, "notes_on_the_results": {"notes": ["The anisotropy is not settled, since the spins' response to spin–orbit coupling comes out unstable. An unstable response may be the method's fault, or the calculated collinear order may be no minimum."]}, "run_times": {"this_calculation": ["r²SCAN single point with force-theorem magnetic anisotropy, stopped by an error, 2 runs (78 atoms, 12 k-points, spin-polarised): 12 to 13 min each on 16 vCPUs (AMD EPYC).", "r²SCAN single point with force-theorem magnetic anisotropy, stopped by an error (78 atoms, 12 k-points, spin-polarised): 9.2 min on 32 vCPUs (AMD EPYC).", "Together these used 12 vCPU-hours."]}}